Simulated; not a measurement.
{"formula": "NaCu3F7", "space_group": "C2/c", "property": "phonon spectrum", "method": {"name": "harmonic phonons by finite displacements in r²SCAN", "program": "The DFT code for the forces and phonopy 4.13 for the interpolation, with our own scripts for the force constants and sums", "known_error": "In our tests of r²SCAN on magnetic insulators, mostly with a U, the highest optical frequency at Γ, without any longitudinal shift, was typically 1% from the measured one and at worst 35% (17 crystals), and the entropy, which lacks the spins' part, up to 22% too low (4)."}, "notes": ["The force constants are from frozen waves at 6 distinct wavevectors, on a superlattice that is at least 13 Å across.", "The LO–TO splitting is from Born charges and ε∞ found by perturbation theory with PBEsol+U, on the crystal as relaxed in PBEsol+U, with a U of 7 eV on Cu, so the longitudinal modes and the highest frequency are less sure than the rest.", "The optical frequencies at Γ are without the shift of the longitudinal modes.", "The sums over the modes are given whether or not the crystal survives to each temperature, and leave out anharmonicity, thermal expansion and the spins' part.", "An instability between the calculated wavevectors could be missed, as could a weak one to a uniform strain.", "The Debye temperature is that of a Debye spectrum with the same mean frequency, and can lie far from the usual one, which rests on the sound waves.", "The dispersion's lines are in the reciprocal axes of the conventional cell, and run from Γ up to the wave that doubles the primitive cell. A point with * is interpolated, which is least sure for the lowest branches, and can make a real mode imaginary. At ζ = 0 the longitudinal modes have their shift for that direction.", "Wavevectors q are in the reciprocal axes of the conventional cell.", "The remaining notes are on the crystal's structure and ground state.", "r²SCAN can choose the wrong magnetic order, or give one to a crystal that really has none."], "caution": "The crystal's structure or ground state is in some doubt; see the notes after the results.", "values": {"has_imaginary_modes": false, "highest_frequency_cm-1": 608, "optical_frequencies_at_gamma_cm-1": [63, 64, 78, 83, 93, 94, 98, 111, 115, 115, 118, 128, 128, 138, 142, 149, 150, 154, 158, 159, 166, 173, 174, 175, 175, 190, 204, 210, 216, 220, 224, 233, 234, 235, 239, 245, 261, 262, 273, 279, 292, 296, 297, 301, 346, 372, 372, 379, 388, 389, 423, 466, 468, 468, 468, 476, 522, 526, 527, 545, 550, 558, 567], "highest_longitudinal_frequency_at_gamma_cm-1": 608, "frequencies_at_zone_boundary_cm-1": {"q = (1/2, 1/2, 0)": [48, 58, 61, 62, 69, 74, 76, 94, 100, 102, 104, 109, 119, 120, 130, 130, 135, 141, 142, 143, 158, 159, 162, 174, 177, 181, 186, 194, 194, 201, 206, 209, 219, 230, 232, 234, 241, 253, 253, 255, 265, 277, 283, 290, 298, 300, 313, 337, 361, 375, 380, 388, 388, 427, 447, 466, 467, 481, 486, 516, 520, 545, 546, 562, 571, 577], "q = (1, 0, 0)": [51, 57, 62, 66, 74, 85, 86, 96, 99, 102, 105, 105, 109, 113, 124, 124, 135, 142, 146, 149, 151, 161, 169, 171, 172, 184, 189, 189, 194, 205, 215, 218, 226, 226, 228, 234, 241, 247, 256, 261, 268, 273, 283, 284, 301, 314, 331, 334, 344, 365, 373, 387, 389, 411, 436, 469, 469, 477, 482, 522, 545, 550, 552, 556, 564, 575], "q = (1/2, 1/2, 1/2)": [51, 60, 75, 80, 83, 84, 90, 91, 93, 103, 105, 106, 111, 115, 125, 130, 135, 141, 150, 153, 156, 158, 162, 173, 174, 183, 189, 191, 194, 204, 205, 213, 216, 220, 229, 229, 232, 250, 257, 264, 273, 274, 279, 296, 298, 323, 330, 330, 344, 347, 365, 394, 416, 417, 432, 433, 482, 485, 503, 507, 513, 545, 556, 567, 576, 584], "q = (1, 0, 1/2)": [52, 52, 71, 71, 72, 72, 75, 75, 103, 103, 106, 106, 117, 117, 129, 129, 145, 145, 148, 148, 161, 161, 168, 168, 181, 181, 192, 192, 196, 196, 212, 212, 219, 219, 227, 227, 244, 244, 264, 264, 274, 274, 287, 287, 305, 305, 338, 338, 349, 349, 360, 360, 415, 415, 430, 430, 488, 488, 504, 504, 532, 532, 562, 562, 584, 584], "q = (0, 0, 1/2)": [56, 56, 68, 68, 83, 83, 89, 89, 102, 102, 108, 108, 120, 120, 132, 132, 138, 138, 140, 140, 158, 158, 168, 168, 175, 175, 184, 184, 195, 195, 212, 212, 216, 216, 229, 229, 245, 245, 258, 258, 269, 269, 287, 287, 313, 313, 334, 334, 346, 346, 395, 395, 414, 414, 423, 423, 497, 497, 507, 507, 529, 529, 558, 558, 570, 570]}, "dispersion_cm-1": {"(ζ, 0, 0)": {"ζ = 0": [0, 0, 0, 63, 67, 78, 83, 93, 94, 98, 111, 115, 116, 120, 128, 128, 138, 144, 150, 150, 154, 158, 160, 166, 173, 174, 175, 175, 204, 210, 216, 216, 220, 233, 234, 235, 237, 245, 252, 262, 262, 277, 279, 292, 296, 297, 301, 346, 372, 372, 387, 388, 403, 423, 467, 468, 468, 468, 476, 526, 527, 535, 550, 551, 558, 595], "ζ = 1/2*": [39, 45, 60, 69, 69, 77, 82, 87, 94, 96, 101, 116, 117, 120, 124, 134, 136, 143, 145, 147, 154, 158, 165, 166, 173, 175, 187, 187, 190, 207, 215, 215, 229, 231, 232, 241, 244, 246, 252, 257, 263, 271, 277, 288, 302, 306, 307, 350, 362, 373, 376, 379, 397, 416, 455, 468, 471, 474, 478, 524, 534, 540, 551, 551, 568, 584], "ζ = 1": [51, 57, 62, 66, 74, 85, 86, 96, 99, 102, 105, 105, 109, 113, 124, 124, 135, 142, 146, 149, 151, 161, 169, 171, 172, 184, 189, 189, 194, 205, 215, 218, 226, 226, 228, 234, 241, 247, 256, 261, 268, 273, 283, 284, 301, 314, 331, 334, 344, 365, 373, 387, 389, 411, 436, 469, 469, 477, 482, 522, 545, 550, 552, 556, 564, 575]}, "(0, ζ, 0)": {"ζ = 0": [0, 0, 0, 63, 64, 78, 84, 94, 96, 98, 115, 115, 118, 120, 128, 130, 140, 142, 149, 150, 154, 158, 159, 169, 174, 175, 175, 188, 190, 204, 214, 220, 224, 224, 234, 235, 239, 242, 256, 261, 265, 273, 279, 296, 297, 298, 301, 346, 372, 379, 383, 388, 389, 430, 466, 468, 468, 468, 476, 522, 526, 545, 550, 553, 567, 585], "ζ = 1/2*": [40, 53, 59, 66, 68, 82, 91, 91, 93, 96, 102, 110, 111, 124, 132, 132, 135, 141, 143, 145, 149, 160, 164, 173, 178, 180, 188, 191, 192, 205, 209, 214, 215, 233, 235, 237, 240, 242, 247, 264, 265, 267, 281, 285, 299, 305, 316, 354, 360, 371, 377, 380, 393, 428, 443, 465, 468, 483, 484, 517, 517, 547, 549, 562, 570, 579], "ζ = 1": [51, 57, 62, 66, 74, 85, 86, 96, 99, 102, 105, 105, 109, 113, 124, 124, 135, 142, 146, 149, 151, 161, 169, 171, 172, 184, 189, 189, 194, 205, 215, 218, 226, 226, 228, 234, 241, 247, 256, 261, 268, 273, 283, 284, 301, 314, 331, 334, 344, 365, 373, 387, 389, 411, 436, 469, 469, 477, 482, 522, 545, 550, 552, 556, 564, 575]}, "(0, 0, ζ)": {"ζ = 0": [0, 0, 0, 63, 67, 78, 83, 93, 94, 98, 111, 115, 116, 120, 128, 128, 138, 144, 150, 151, 154, 158, 159, 166, 173, 174, 175, 175, 204, 210, 213, 216, 220, 225, 233, 234, 235, 245, 259, 261, 262, 279, 281, 292, 296, 297, 301, 346, 372, 372, 379, 388, 389, 423, 468, 468, 468, 476, 509, 522, 526, 527, 550, 558, 559, 584], "ζ = 1/4*": [31, 38, 60, 66, 74, 80, 84, 93, 95, 97, 108, 110, 116, 120, 130, 139, 139, 145, 147, 149, 152, 154, 156, 165, 172, 177, 182, 184, 197, 206, 210, 212, 219, 222, 227, 237, 241, 245, 254, 260, 260, 280, 281, 290, 301, 311, 317, 340, 357, 366, 385, 385, 397, 415, 442, 456, 485, 490, 504, 517, 528, 530, 557, 559, 559, 580], "ζ = 1/2": [56, 56, 68, 68, 83, 83, 89, 89, 102, 102, 108, 108, 120, 120, 132, 132, 138, 138, 140, 140, 158, 158, 168, 168, 175, 175, 184, 184, 195, 195, 212, 212, 216, 216, 229, 229, 245, 245, 258, 258, 269, 269, 287, 287, 313, 313, 334, 334, 346, 346, 395, 395, 414, 414, 423, 423, 497, 497, 507, 507, 529, 529, 558, 558, 570, 570]}}, "density_of_states": {"bin_width_cm-1": 40, "percent_of_modes": [0, 8, 12, 12, 12, 11, 9, 6, 5, 5, 3, 3, 5, 4, 5, 0]}, "mean_frequency_cm-1": 258, "mean_frequency_by_element_cm-1": {"Na": 158, "Cu": 216, "F": 290}, "debye_temperature_of_the_mean_frequency_K": 495, "widest_gap_cm-1": 0, "zero_point_energy_meV_per_atom": 47.9, "vibrational_free_energy_meV_per_atom": {"50 K": 48, "100 K": 45, "200 K": 31, "298 K": 8, "600 K": -101, "1000 K": -304}, "vibrational_entropy_J_per_K_mol_atoms": {"50 K": 2.3, "100 K": 7.8, "200 K": 18.3, "298 K": 26.2, "600 K": 42.3, "1000 K": 54.7}, "isochoric_heat_capacity_J_per_K_mol_atoms": {"50 K": 4.8, "100 K": 11.4, "200 K": 18.5, "298 K": 21.4, "600 K": 23.9, "1000 K": 24.6}, "isochoric_specific_heat_at_298_K_J_per_g_K": 0.679, "mean_on_site_force_constant_N_per_m": {"Na": 38, "Cu": 253, "F": 120}, "rms_displacement_along_one_axis_at_298_K_Å": {"Na": 0.146, "Cu": 0.096, "F": 0.13}, "rms_displacement_along_one_axis_at_0_K_Å": {"Na": 0.074, "Cu": 0.044, "F": 0.067}, "rms_displacement_by_axis_at_298_K_Å": {"Na": {"a": 0.128, "b": 0.171, "c": 0.121}, "Cu": {"a": 0.091, "b": 0.099, "c": 0.085}, "F": {"a": 0.128, "b": 0.129, "c": 0.118}}}, "structure": {"cell": {"a": 12.066, "b": 7.292, "c": 6.894, "beta": 120.65}, "sites": [["Na", "4a", 0, 0, 0], ["Cu", "4b", 0, 0.5, 0], ["Cu", "4c", 0.25, 0.25, 0], ["Cu", "4d", 0.25, 0.25, 0.5], ["F", "4e", 0, 0.3936, 0.25], ["F", "8f", 0.0947, 0.2948, -0.0027], ["F", "8f", 0.1545, 0.0357, 0.3938], ["F", "8f", 0.1724, 0.2971, 0.6822]], "relaxed_in": "r²SCAN", "starting_structure": "a measured one from the Crystallography Open Database"}, "ground_state": {"method": "r²SCAN", "program": "dft", "energy_above_hull_meV_per_atom": 1, "magnetic_order": "antiferromagnetic"}, "notes_on_the_results": {"notes": ["The zone's boundary is listed only where a wave doubles the cell. The softest mode there has 50% of its kinetic energy on F, 35% on Cu and 15% on Na.", "The spectrum has no gap wider than 6 cm⁻¹.", "The forces are those of its calculated antiferromagnetic order at 0 K.", "The remaining notes are on the crystal's structure and ground state.", "Without a U, the gap in r²SCAN of a compound with moments on an open d shell can be several times too narrow."]}, "run_times": {"this_property": ["r²SCAN single point, 164 runs (spin-polarised): from 20 s (22 atoms, 128 k-points) to 2.9 min (44 atoms, 64 k-points) on 16 vCPUs, summing to 3.8 h.", "PBEsol+U single point, 3 runs (22 atoms, spin-polarised): from 10 s (48 k-points) to 27 s (150 k-points) on 16 vCPUs (AMD EPYC), summing to 48 s.", "PBEsol+U single point, 2 runs (22 atoms, 24 k-points, spin-polarised, light settings): 14 to 17 s each on 4 vCPUs (AMD EPYC).", "PBEsol+U search for the lowest filling of the orbitals, 2 runs (22 atoms, 12 k-points, spin-polarised, light settings): 16 to 24 s each on 4 vCPUs (AMD EPYC).", "PBEsol+U relaxation (22 atoms, 48 k-points, spin-polarised, 5 steps): 12 s on 16 vCPUs (AMD EPYC).", "PBEsol+U single point with band energies, 2 runs (22 atoms, 150 k-points, spin-polarised): 17 s (bands at 45 k-points) and 41 s (bands at 132 k-points) on 16 vCPUs (AMD EPYC).", "PBEsol+U DFPT permittivity and Born charges with their ground state (22 atoms, 48 k-points, further k-points of its own for the field's response, spin-polarised): 80 s on 16 vCPUs (AMD EPYC).", "phonopy, phonon spectrum and thermal properties from given force constants (22 atoms): 18 s on 4 vCPUs (Intel Xeon).", "phonopy, phonon density of states from given force constants (22 atoms): 7 s on 4 vCPUs (Intel Xeon).", "phonopy, phonon dispersion from given force constants (22 atoms): 2 s on 4 vCPUs (AMD EPYC).", "Together these used 61 vCPU-hours."]}}